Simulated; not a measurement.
{"property": "capture of carriers at a defect's level", "host": "silicon", "formula": "Si", "space_group": "Fd-3m", "defect": "As on a site of Si next to S on a site of Si", "symbol": "As_Si–S_Si", "level": "(+1/0)", "series": ["Capture at the levels of As_Si–S_Si in silicon", "Capture at the (+1/0) level of As_Si in silicon, alone and with a neighbouring defect", "Capture at the (+1/0) level of S_Si in silicon, alone and with a neighbouring defect"], "method": "Every value is calculated by DFT, and not measured, in our plane-wave PAW DFT code. Each is under its method's name: the screened hybrid HSE06; DD-r²SCAN, which is r²SCAN with a share of 1/ε∞ = 0.089 of unscreened exact exchange; the middle-range hybrid HISS; or plain r²SCAN, whose gap is too narrow. The cell has 216 sites, on r²SCAN's lattice, with a shifted 2×2×2 k-mesh and smooth cutoffs centred on 300 eV (HSE06 and HISS) and 390 eV (DD-r²SCAN and r²SCAN). Each charge's start came from a search of many sites, shapes and spins in r²SCAN and HSE06, on an earlier build. HSE06 relaxed those starts. To find two states that a downhill path joins, one charge's structure is then given the other charge and relaxed. Each method relaxed both states at those spins, and followed each along the line through the minima, with closed shells kept unpolarised. Lower electronic states were searched for at both minima's structures, and not at the other points. The points take a looser SCF tolerance than the default, which moved a test's energy by under 0.2 meV. Where the carrier leaves its orbital on the defect, the difference of the two curves is extended as a straight line. Levels have Kumagai and Oba's correction (Phys. Rev. B 89, 195205), and count from that method's own band edges. Cross-sections follow Alkauskas, Yan and Van de Walle (Phys. Rev. B 90, 075202), on each method's anharmonic curves. All take HSE06's electron–phonon coupling with the bands within 26 meV of the edge, uncorrected for the cell's charge, and a point charge's Sommerfeld factor at HSE06's harmonic mean mass. That analysis is by our own code. There is no spin–orbit coupling, dispersion term, vibrational entropy or narrowing of the gap by vibrations.", "lab_check": {"result": "This kind missed most of the marks that were set before it was compared with measurements. Only its levels passed. The figures are HSE06's, mostly for Si, Ge and GaN, and no gate oxide or silicon nitride was checked.", "levels": "Passed in HSE06 and DD-r²SCAN, and missed in the other two. 55 of 57 were found, and missed by 0.13 eV on average (10% of the gap), and by up to 0.67. DD-r²SCAN's missed by 0.13, HISS's by 0.18 and r²SCAN's by 0.28. Differences within a host missed by 0.14 eV, which is 90% of their mean size, though those over 0.2 eV had the right sign in 93% of pairs. The only three in oxides (Ga₂O₃ and ZnO) were all about 0.4 eV too shallow (34 to 71% of their depth). HSE06's gaps of GaN and AlN are 8% too narrow, and the other hybrids' 5 to 16% too wide. Oxides' gaps may be further off.", "relaxation_energies": "Missed. 20 were too large by 0.17 eV on average (53% of the measured mean), as an offset and not a factor, and the other hybrids' were larger still. In GaN about 0.07 eV of that comes from how the measured ones are defined. Changes within a host were good to 28%, and those over 0.1 eV had the right sign in 96% of pairs. Ten phonon energies were 37% too low, largely as they leave out the ions beyond the cell.", "light": "Missed. All 16 energies were too low, by 0.45 eV on average (17%; DD-r²SCAN's missed by 12% and HISS's by 11%) and by up to 1.3 in ZnO, though changes over 0.2 eV within a host all had the right sign. Ten widths in GaN were within 11% on average, but their order was unreliable.", "cross_sections": "Missed badly. 30 of 44 got a value. The 16 that release under three times their relaxation energy were off by a median factor of 10, and by up to 10⁵. The other 14 were off by a median factor of about 6,000, and by up to 10¹⁰ or more, nearly all too low, as were all 7 at attractive centres.", "barriers": "Missed. The cross-sections' own had a value for only 11, which missed by 0.02 eV on average, or as much as their size. Of the 16 classical barriers on the curves, 8 were under 0.1 eV, and the rest were 0.12 to 2.3 eV. So a high barrier or a small cross-section here doesn't show that the real capture is slow."}, "known_error": "A random sample, of 69 levels of 25 defects, was repeated in HSE06 in a cell about twice as large, at one k-point. In gaps over 2 eV the levels moved by 0.3% of the gap on average, the relaxation energies by 1.5% of their mean and the barriers by 5% of theirs. In narrower gaps those were 1.3%, 7% and 27%, the last mostly in a few cases. Cross-sections typically moved under twofold, but at worst by over 10⁵ (in Ge). By the later, fuller set of those repeats, about one in nine distances between the minima, and one in seven Huang–Rhys factors, moved by 10% or more. Searching 26 crossings in all coordinates changed their barriers by about 20% of their mean, and lowered 5 by over 0.1 eV. In a small cell, VASP's HSE06 repeated 172 sums of the two relaxation energies to 0.3% of their mean in the wider gaps, and to 0.5% in the narrower. In one more it ended in another electronic state, and was 55% higher. A barrier that rests on an extended curve is rough. Searching 61 defects again, with three times the random moves, found a lower state at 7 of their 183 stable charges (4%).", "definitions": "Q is the mass-weighted distance along the straight line from the higher charge's minimum (x = 0) to the lower's (x = 1). A charge's relaxation energy is its energy at the other's structure above its own minimum. Its phonon energy is from the cell's curvature along Q about that minimum, and its Huang–Rhys factor counts the phonons in its relaxation. A barrier on the curves is the least classical energy at which the two states meet, with the carrier at its band's edge. Tunnelling or a crossing off the line can make a real activation energy far lower, and a repulsive centre's field adds to it. Marcus's is (released − λ)²/4λ, for the mean relaxation energy λ, where the two are within twofold. A capture is inverted if it releases more than the final charge's relaxation energy. Light's energies are vertical ones, between the level and that band's edge. They're given where they lie in the gap and both charges keep the carrier on the defect, and don't show that it glows. A width is at half height, for a Gaussian. It takes one vibration along the line for all those in the cell, and so is narrower than they would give wherever soft and stiff ones both take part. A cross-section is for direct capture by many phonons alone, into one final structure, and is the coefficient over √(3kT/m), with the density-of-states mass. It leaves out capture through excited or hydrogen-like states, other vibrations, Auger capture and light, so a real one can be far larger. The carrier is taken to be in its band, though many oxides trap holes by themselves. A host's atom between the sites, with an empty site beside it, has sometimes just swung aside by about 1 Å, with its bonds whole. A small v is a vacancy.", "notes_with_values_in_HSE06_unless_they_name_another_method": ["Some of these results are doubtful; see the notes after them."], "band_gap_eV": {"HSE06": 1.14, "DD-r²SCAN": 1.15, "HISS": 1.42, "r²SCAN": 0.77}, "level_above_valence_band_eV": {"HSE06": 1.06, "DD-r²SCAN": 0.99, "HISS": 1.36, "r²SCAN": 0.71}, "distance_between_the_minima_u½Å": {"HSE06": 0.5, "DD-r²SCAN": 0.56, "HISS": 0.48, "r²SCAN": 0.47}, "longest_move_of_an_atom_Å": {"HSE06": 0.03, "DD-r²SCAN": 0.03, "HISS": 0.03, "r²SCAN": 0.03}, "states": [{"charge": 1, "net_spin_μB": 0, "structure_in_HSE06": "One S lies 0.75 Å from a 4-fold site of Si, with 3 Si at 2.27 Å. One As lies on a 4-fold site of Si, with 3 Si at 2.37 Å. Those two atoms are 3.13 Å apart.", "relaxation_energy_eV": {"HSE06": 0.03, "DD-r²SCAN": 0.03, "HISS": 0.03, "r²SCAN": 0.02}, "phonon_energy_meV": {"HSE06": 30, "DD-r²SCAN": 29, "HISS": 30, "r²SCAN": 29}, "Huang_Rhys_factor": {"HSE06": 0.89, "DD-r²SCAN": 1.1, "HISS": 0.84, "r²SCAN": 0.77}}, {"charge": 0, "net_spin_μB": 1, "structure_in_HSE06": "One S lies 0.75 Å from a 4-fold site of Si, with 3 Si at 2.30 Å. One As lies on a 4-fold site of Si, with 3 Si at 2.37 Å. Those two atoms are 3.12 Å apart.", "relaxation_energy_eV": {"HSE06": 0.02, "DD-r²SCAN": 0.03, "HISS": 0.02, "r²SCAN": 0.02}, "phonon_energy_meV": {"HSE06": 28, "DD-r²SCAN": 28, "HISS": 28, "r²SCAN": 28}, "Huang_Rhys_factor": {"HSE06": 0.82, "DD-r²SCAN": 1.0, "HISS": 0.77, "r²SCAN": 0.71}}], "electron_capture": {"reaction": "As_Si–S_Si(+1) + e⁻ → As_Si–S_Si(0)", "centre": "attractive", "energy_released_eV": {"HSE06": 0.08, "DD-r²SCAN": 0.15, "HISS": 0.06, "r²SCAN": 0.07}, "barrier_rests_on_an_extended_curve_in": "HSE06, DD-r²SCAN, HISS and r²SCAN", "barrier_on_the_curves_eV": {"HSE06": 0.04, "DD-r²SCAN": 0.16, "HISS": 0.02, "r²SCAN": 0.03}, "Marcus's_barrier_eV": {"HSE06": 0.03, "DD-r²SCAN": 0.13, "HISS": 0.02, "r²SCAN": 0.03}, "emitted_light_eV": {"HSE06": 0.06, "DD-r²SCAN": 0.13}, "its_width_at_0_K_eV": {"DD-r²SCAN": 0.06}, "absorbed_light_that_frees_the_carrier_eV": {"HSE06": 0.11, "DD-r²SCAN": 0.19, "HISS": 0.09, "r²SCAN": 0.09}, "doubts_on_the_cross_section": "In HSE06 the capture releases over three times its relaxation energy, where one vibration gives far too little, and other routes usually take over. A value over 1.3e-13 cm² passes what s-wave scattering allows at 300 K, so it only shows that the capture is very fast.", "direct_multiphonon_cross_section_at_300_K_cm²": {"HSE06": 1.5e-13, "DD-r²SCAN": 2.6e-14, "HISS": 1.9e-13, "r²SCAN": 1.7e-13}, "its_range_among_the_hybrids_in_decades": 0.9, "in_HSE06": {"coupling_eV_per_u½Å": 0.057, "coupling_taken_at": "As_Si–S_Si(0)", "Sommerfeld_factor_at_300_K": 7.4, "coefficient_at_300_K_cm³_per_s": 3.2e-06, "cross_section_cm²": {"150 K": 2.3e-13, "450 K": 1.2e-13}, "its_activation_energy_near_300_K_eV": -0.01}}, "hole_capture": {"reaction": "As_Si–S_Si(0) + h⁺ → As_Si–S_Si(+1)", "centre": "neutral", "energy_released_eV": {"HSE06": 1.06, "DD-r²SCAN": 0.99, "HISS": 1.36, "r²SCAN": 0.71}, "barrier_on_the_curves_eV": {"HSE06": "over 2.5", "DD-r²SCAN": "over 2.5", "HISS": "over 2.5", "r²SCAN": "over 2.5"}, "Marcus's_barrier_eV": {"HSE06": "over 2.5", "DD-r²SCAN": "over 2.5", "HISS": "over 2.5", "r²SCAN": "over 2.5"}, "emitted_light_eV": {"HSE06": 1.03, "DD-r²SCAN": 0.96, "HISS": 1.33, "r²SCAN": 0.68}, "its_width_at_0_K_eV": {"HSE06": 0.07, "DD-r²SCAN": 0.07, "HISS": 0.07, "r²SCAN": 0.06}, "absorbed_light_that_frees_the_carrier_eV": {"HSE06": 1.08, "DD-r²SCAN": 1.02, "HISS": 1.38, "r²SCAN": 0.73}, "doubts_on_the_cross_section": "In HSE06 the capture releases over three times its relaxation energy, where one vibration gives far too little, and other routes usually take over.", "direct_multiphonon_cross_section_at_300_K_cm²": {"HSE06": "under 1e-24", "DD-r²SCAN": "under 1e-24", "HISS": "under 1e-24", "r²SCAN": "under 1e-24"}, "in_HSE06": {"coupling_eV_per_u½Å": 0.0063, "coupling_taken_at": "As_Si–S_Si(+1)", "Sommerfeld_factor_at_300_K": 1.0}}, "agreement_between_methods": {"the_level_lies": {"in the gap's upper half": "HSE06, DD-r²SCAN, HISS and r²SCAN"}, "the_lower_barrier_on_the_curves_is": {"the electron's": "HSE06, DD-r²SCAN, HISS and r²SCAN"}, "the_electron's_capture_is": {"inverted": "HSE06, DD-r²SCAN, HISS and r²SCAN"}, "the_hole's_capture_is": {"inverted": "HSE06, DD-r²SCAN, HISS and r²SCAN"}, "range_of_λ_among_the_hybrids_as_percent_of_its_mean": 25}, "atoms_in_HSE06": {"orbital_that_takes_the_carrier": "By Löwdin's projections at x = 0.5 and one k-point, which can make like atoms differ, it has 10% on Si3 (mostly p), 10% on Si1 (mostly p), 8% on Si2 (mostly p) and 6% on S1 (mostly s), and 26% on the half of the atoms that is furthest from the defect.", "bonds_and_near_distances_that_change_most_Å_from_+1_to_0": ["Si2–S1 2.273 → 2.298", "Si1–S1 2.273 → 2.297", "Si3–S1 2.273 → 2.298", "Si2–Si8 2.370 → 2.353", "Si2–Si7 2.371 → 2.353", "Si1–Si9 2.371 → 2.353"], "columns": "atom | place at x = 0, in Å from the defect's middle | move to x = 1, in Å | moments at x = 0 and 1, in μB", "nearest_atoms": ["S1 | 0.90 -0.90 -0.90 | 0.00 -0.01 0.00 | 0.00 0.04", "As1 | -0.90 0.90 0.90 | 0.01 -0.01 -0.01 | 0.00 0.01", "Si1 | -0.85 -1.93 -1.93 | -0.03 -0.01 -0.01 | 0.00 0.08", "Si2 | 1.93 -1.93 0.85 | 0.01 -0.01 0.03 | 0.00 0.08", "Si3 | 1.93 0.85 -1.93 | 0.00 0.03 0.00 | 0.00 0.08", "Si4 | -2.30 -0.40 2.30 | 0.01 -0.01 -0.01 | 0.00 0.01", "Si5 | 0.40 2.30 2.30 | 0.01 -0.01 -0.01 | 0.00 0.01", "Si6 | -2.30 2.30 -0.40 | 0.01 -0.01 -0.01 | 0.00 0.01", "Si7 | 3.16 -0.44 2.22 | 0.00 -0.01 0.00 | 0.00 0.02", "Si8 | 0.44 -3.16 2.22 | 0.01 0.00 0.01 | 0.00 0.02", "Si9 | -2.22 -3.16 -0.44 | -0.01 0.00 -0.01 | 0.00 0.02"]}, "curves_in_HSE06": {"columns": "x | Q in u½Å | the cell's energy in eV above its own minimum, of As_Si–S_Si(+1) | of As_Si–S_Si(0). Brackets mark a point that the curve leaves out, as one charge's electrons are changing their state there or before it, and a dash one that wasn't obtained.", "points": ["-9.64 | -4.81 | 2.609 | –", "-7.14 | -3.56 | 1.407 | –", "-4.71 | -2.35 | 0.605 | (0.747)", "-2.30 | -1.15 | 0.142 | (0.246)", "0.00 | 0.00 | 0.000 | 0.023", "0.50 | 0.25 | 0.007 | 0.006", "1.00 | 0.50 | 0.027 | 0.000", "3.44 | 1.72 | 0.313 | 0.145", "5.96 | 2.97 | 0.934 | 0.607", "8.49 | 4.24 | 1.888 | 1.404", "11.14 | 5.56 | 3.241 | 2.604"]}, "host_crystal": {"primitive_cell_Å": ["0.0000 2.7221 -2.7221", "-2.7221 -2.7221 0.0000", "0.0000 2.7221 2.7221"], "supercell_matrix": [[-3, -6, -3], [-3, 0, 3], [-3, 0, -3]], "nearest_image_Å": 16.3, "means_over_directions_in_HSE06": {"optical_permittivity": 11.22, "static_permittivity": 11.2}, "masses_of_one_band_and_valley_in_HSE06": {"electron": {"density_of_states": 0.32, "harmonic_mean": 0.26}, "hole": {"density_of_states": 0.57, "harmonic_mean": 0.22}}}, "notes_on_the_results": {"notes_with_values_in_HSE06_unless_they_name_another_method": ["In HSE06, HISS and r²SCAN the carrier's orbital reaches across much of the cell, so its values may depend on the cell's size."]}, "run_times": ["HSE06 relaxation and search for lower electronic states in our DFT code, 3 runs (216 atoms): 31 to 36 s each on one H100.", "HSE06 in our DFT code: both charges' relaxations, the points of both curves, and the searches for lower electronic states (216 atoms): 254 s on one H100.", "HSE06 relaxation of the perfect supercell, and band edges in the primitive cell, in our DFT code (216 atoms): 23 s on one H200.", "HSE06 electron–phonon couplings with the band edges in our DFT code (216 atoms): 244 s on one H100.", "DD-r²SCAN in our DFT code: both charges' relaxations, the points of both curves, and the searches for lower electronic states (216 atoms): 530 s on one H100.", "DD-r²SCAN relaxation of the perfect supercell, and band edges in the primitive cell, in our DFT code (216 atoms): 20 s on one H200.", "HISS in our DFT code: both charges' relaxations, the points of both curves, and the searches for lower electronic states (216 atoms): 259 s on one H100.", "HISS relaxation of the perfect supercell, and band edges in the primitive cell, in our DFT code (216 atoms): 29 s on one H100.", "r²SCAN in our DFT code: both charges' relaxations, the points of both curves, and the searches for lower electronic states (216 atoms): 3,051 s on 32 vCPUs (AMD EPYC 9755).", "r²SCAN relaxation of the perfect supercell, and band edges in the primitive cell, in our DFT code (216 atoms): 44 s on 32 vCPUs (AMD EPYC)."]}